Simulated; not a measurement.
{"formula": "GeSiO4", "space_group": "P3_121", "property": "relaxed structure and formation energy", "method": {"name": "r²SCAN", "program": "dft", "known_error": "On oxides and halides in our tests, it missed measured formation enthalpies by 0.07 eV per atom and volumes by 1% on average. Its competing phases and elements may have used one too. Put on one zero, their energies agreed within 0.13 meV per atom in nine of ten, but about one magnetic run in fifty ended in another state."}, "notes": ["A learned potential took the relaxation's first steps, and DFT finished it. No distortion of lower symmetry was looked for, except any that an order of spins or orbitals brings, so the crystal may be unstable against one.", "The hull is built from a list of measured and predicted phases of these elements, in the same method. Most of those were relaxed by a learned potential and then loosely by DFT, which in a few left the potential's cell as it was.", "A label such as O1 counts that element's sites, in the structure's order.", "The formation energy is relative to diamond Ge, diamond Si and O₂ molecules.", "The gap in r²SCAN is typically 20 to 30% too narrow, by our tests."], "values": {"formation_energy_eV_per_atom": -2.379, "energy_above_hull_meV_per_atom": 41, "cohesive_energy_eV_per_atom": 5.7, "band_gap_eV": 5.27, "gap_is_direct": false, "least_direct_gap_eV": 5.36, "density_g_per_cm3": 3.5, "volume_Å3_per_atom": 13.04, "magnetic_order": "none", "dimensions_of_bonding": 3, "is_polar": false, "nearest_neighbours_Å": {"Si–O": 1.62, "Ge–O": 1.73}, "neighbours": {"Ge": "4 O (2 at 1.73 and 2 at 1.74 Å) [GeO₄ tetrahedron]", "Si": "4 O at 1.62 Å [SiO₄ tetrahedron]", "O1": "1 Si at 1.62 Å and 1 Ge at 1.73 Å (Si–O–Ge 135°)", "O2": "1 Si at 1.62 Å and 1 Ge at 1.74 Å (Si–O–Ge 135°)"}, "shortest_distances_of_other_pairs_Å": {"Ge–Si": 3.1}, "lowest_mixture_of_other_formulas": [{"formula": "GeO2", "space_group": "P4_2/mnm", "share_of_atoms": 0.5, "formation_energy_eV_per_atom": -1.818, "structure_is_from": "the Materials Project"}, {"formula": "SiO2", "space_group": "P3_221", "share_of_atoms": 0.5, "formation_energy_eV_per_atom": -3.021, "structure_is_from": "the Materials Project"}], "energy_above_that_mixture_meV_per_atom": 41}, "structure": {"cell": {"a": 4.95, "c": 11.063}, "sites": [["Ge", "3a", 0.4577, 0, "1/3"], ["Si", "3b", 0.4588, 0, "5/6"], ["O", "6c", 0.1063, 0.7015, 0.2791], ["O", "6c", 0.1254, 0.7195, 0.7867]], "relaxed_in": "r²SCAN", "before_relaxation": {"source": "an ordered model of a disordered alloy, made by putting other elements into a structure from the Materials Project or the Crystallography Open Database and relaxing it with the learned potential PET-OMat", "space_group": "P3_121", "cell": {"a": 5.042, "c": 11.243}, "sites": [["Ge", "3a", 0.4624, 0, "1/3"], ["Si", "3b", 0.4636, 0, "5/6"], ["O", "6c", 0.1139, 0.7076, 0.2773], ["O", "6c", 0.1335, 0.7256, 0.785]]}}, "notes_on_the_results": {"notes": ["Through its 4 O, Ge shares corners with 4 Si. Through its 4 O, Si shares corners with 4 Ge.", "Another structure of this formula, one from Alexandria in space group I-4, lies 9 meV per atom above the crystal.", "No moments survive from a start with parallel spins.", "The band gap is indirect, from K to Γ. The least direct gap lies at Γ."]}, "run_times": {"relaxation_and_ground_state": ["The learned potential PET-MAD, first guess at the structure, which DFT may not use (18 atoms): 11 s on 4 vCPUs (Intel Xeon).", "r²SCAN single point, 2 runs (18 atoms): 16 s (50 k-points, spin-polarised) and 17 s (243 k-points) on 4 vCPUs (AMD EPYC).", "r²SCAN relaxation (18 atoms, 50 k-points, 5 steps): 9 s on 4 vCPUs (AMD EPYC).", "r²SCAN single point with band energies (18 atoms, 50 k-points, bands at 52 k-points): 10 s on 16 vCPUs (AMD EPYC).", "r²SCAN single point with band energies (18 atoms, 50 k-points, bands at 17 k-points): 10 s on 4 vCPUs (AMD EPYC).", "Together these used 6.9 vCPU-minutes."]}}